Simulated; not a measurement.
{"formula": "Nb6CrRh", "space_group": "I4/mmm", "property": "electric field gradients and quadrupole couplings", "method": {"name": "r²SCAN", "program": "dft", "known_error": "In our tests on 74 crystals, 83 quadrupole couplings of various elements lay typically 10% from the measured ones, and within 25% four times in five, though small ones can be far off."}, "notes": ["The gradients are for atoms at rest. Vzz is the tensor's principal value of largest size. A coupling is the size of eQVzz/h, for the isotope's tabulated quadrupole moment Q (Stone, IAEA, INDC(NDS)-0833, 2021). A site's number counts its element's sites in the structure's order.", "The remaining notes are on the crystal's structure and ground state.", "r²SCAN puts the magnetic metals Cr, Fe and Co too low in energy beside many of their compounds, so one that has been made can seem unstable, most of all where that element is among its competing phases."], "caution": "Some of these results are doubtful; see the notes after them.", "values": {"sites": {"Nb1": {"Vzz_1e21_V_per_m2": 6.37, "asymmetry": 0.0, "Vzz_axis": "along c", "isotope": "93Nb", "quadrupole_coupling_size_MHz": 49.3, "highest_NQR_line_MHz": 8.21}, "Nb2": {"Vzz_1e21_V_per_m2": 1.42, "asymmetry": 0.69, "Vzz_axis": "along c", "isotope": "93Nb", "quadrupole_coupling_size_MHz": 11.0, "highest_NQR_line_MHz": 1.75}, "Cr": {"Vzz_1e21_V_per_m2": -5.92, "asymmetry": 0.0, "isotope": "53Cr", "quadrupole_coupling_size_MHz": 21.5, "highest_NQR_line_MHz": 10.7}, "Rh": {"Vzz_1e21_V_per_m2": null}}}, "structure": {"cell": {"a": 4.546, "c": 12.914}, "sites": [["Nb", "4e", 0, 0, 0.2471], ["Nb", "8g", 0, 0.5, 0.121], ["Cr", "2a", 0, 0, 0], ["Rh", "2b", 0, 0, 0.5]], "relaxed_in": "r²SCAN", "starting_structure": "a calculated one from the Alexandria database"}, "ground_state": {"method": "r²SCAN", "program": "dft", "energy_above_hull_meV_per_atom": 109, "magnetic_order": "none"}, "notes_on_the_results": {"notes": ["In 10²¹ V/m², Vzz comes out as +0.2 (asymmetry 0.00) at Rh. That isn't given as a value, since it changes much with the k-points.", "By Löwdin's projections, Nb1's d orbitals hold 4.39 electrons, and dxy + dx²−y² − (dxz + dyz)/2 − dz² is +0.03, with z along the axis of Vzz; Nb2's d orbitals hold 4.26 electrons, and dxy + dx²−y² − (dxz + dyz)/2 − dz² is +0.02, with z along the axis of Vzz. These counts move charge from anions to cations, so they compare only between sites with like neighbours, and to about 0.03 electron. A positive imbalance makes Vzz more positive, but uneven p orbitals, which aren't counted, often outweigh it.", "At Cr, a coarser mesh of k-points may change the gradient by up to a quarter, or by 0.04 × 10²¹ V/m² where it is small."]}, "run_times": {"this_property": ["r²SCAN single point with electric field gradients (8 atoms, 3,087 k-points): 21 s on 16 vCPUs (Intel Xeon).", "r²SCAN single point with electric field gradients (8 atoms, 1,600 k-points): 13 s on 4 vCPUs (AMD EPYC).", "r²SCAN single point (8 atoms, 800 k-points): 40 s on 4 vCPUs (Intel Xeon).", "Together these used 9.1 vCPU-minutes."]}}